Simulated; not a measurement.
{"formula": "CdFe2F6", "space_group": "P4_2/mnm", "property": "refractive index and optical absorption", "method": {"name": "r²SCAN+U by independent particles, moved to HSE06's gap, without excitons, local fields, phonons or spin–orbit coupling", "program": "dft", "known_error": "We have no test on magnets, and in our tests on 54 other crystals with direct gaps over 1.2 eV, it missed the refractive index measured below the gap by 3% on average."}, "notes": ["In a magnet one shift for all transitions is crude, and those within an ion's own shell, which colour many such crystals, are missing.", "The onsets share the error of HSE06's gap. In our tests on 44 magnetic insulators of 3d metals, HSE06 missed the measured gap, mostly an edge of absorption, by 0.7 eV on average, and was usually too wide.", "The remaining notes are on the crystal's structure and ground state.", "In our tests on five chlorides and bromides, the gap in r²SCAN with a U was up to 1.5 eV too narrow. We have tested no fluoride, whose gap may be several eV too narrow.", "r²SCAN+U can choose the wrong magnetic order, or give one to a crystal that really has none."], "caution": "Some of these results are doubtful; see the notes after them.", "values": {"refractive_index_at_long_wavelengths": 1.55, "electronic_permittivity": 2.4, "refractive_index_at_589_nm": 1.56, "refractive_index_at_589_nm_by_polarisation": {"across c": 1.56, "along c": 1.57}, "birefringence_at_long_wavelengths": 0.014, "birefringence_at_589_nm": 0.015, "abbe_number": null, "onset_of_direct_absorption_at_1_per_μm_eV": 5.23, "onset_above_band_gap_eV": 2.66, "onset_of_direct_absorption_at_10_per_μm_eV": 6.32, "direct_absorption_at_589_nm_per_μm": 0, "efficiency_of_an_ideal_solar_cell_0.5_μm_thick_by_direct_absorption_percent": 0.4}, "structure": {"cell": {"a": 4.842, "c": 10.131}, "sites": [["Cd", "2a", 0, 0, 0], ["Fe", "4e", 0, 0, 0.3331], ["F", "4f", 0.3161, 0.3161, 0], ["F", "8j", 0.2942, 0.2942, 0.3261]], "relaxed_in": "r²SCAN+U (U = 2.5 eV on Fe)", "starting_structure": "a guess, made by putting other elements into a known structure and scaling its cell"}, "ground_state": {"method": "r²SCAN+U", "program": "dft", "energy_above_hull_meV_per_atom": 23, "magnetic_order": "antiferromagnetic"}, "notes_on_the_results": {"notes": ["Every transition is moved up by 0.68 eV, which makes the least direct gap 2.56 eV, as in HSE06. That is also its band gap.", "The transition across r²SCAN+U's least direct gap, at Γ, is forbidden or nearly so: its Kane energy 2|p|²/m is under 0.01 eV. No transition at that point up to 3.0 eV higher has a mean Kane energy of 1 eV.", "Direct absorption that is under 1 per μm, but can still matter in a thick piece, begins at the least direct gap of 2.56 eV.", "Some polarisation reaches 1 per μm at 4.36 eV, but from 4.69 to 5.12 eV none does, and only at 5.28 eV do they all. By axis, it is first reached at 5.28 eV across c and 4.36 eV along c. In between, the strongest absorption falls back to 0.51 per μm, at 4.87 eV.", "The mean index rises by 0.0112 from 656 to 486 nm, for an Abbe number of 50.5, which doesn't count, since the crystal absorbs at or near those wavelengths.", "Sunlight (AM1.5G) offers 5.4 mA/cm² above the band gap of 2.56 eV, of which a film 500 nm thick on a mirror, with no reflection at its front, absorbs 0.2. With only the radiative loss of a perfect absorber with that gap, a film's efficiency would be 0.4%.", "A weaker band lies below the main absorption, and the onset at 1 per μm may be either's."]}, "run_times": {"this_property": ["HSE06 single point with band energies (18 atoms, 36 k-points, bands at 4 k-points, spin-polarised): 54 s on 16 vCPUs (Intel Xeon).", "r²SCAN+U single point with independent-particle optics (18 atoms, 192 k-points, 48-point k-mesh for the optics, 167 bands, k·p interpolation between the k-points, spin-polarised): 80 s on 16 vCPUs (Intel Xeon).", "r²SCAN+U single point with independent-particle optics (18 atoms, 192 k-points, 1 k-point for the optics, 46 empty bands, spin-polarised): 64 s on 16 vCPUs (Intel Xeon).", "Together these used 53 vCPU-minutes."]}}